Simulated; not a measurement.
{"formula": "KTaO3", "space_group": "Pm-3m", "property": "the elastic constants, and the bulk, shear and Young's moduli", "method": {"name": "small strains, starting from the crystal as relaxed in r²SCAN+D3", "program": "our DFT code", "run_in": "r²SCAN+D3", "as_run": ["Our DFT code strained the relaxed crystal, in r²SCAN+D3."], "in_general": "The cell is strained slightly along each independent direction, its atoms are relaxed, and the elastic constants are read from the stresses, in the ground state's own method and magnetic order. The moduli are Hill's means for a dense polycrystal at 0 K. They say how a perfect crystal gives at first, and nothing of when it yields or breaks. Our DFT code, VASP or ABINIT gives the forces and stresses, and our own scripts fit the constants to them. Outside our DFT code they also relax the atoms, and they correct VASP's stress for its cutoff."}, "notes": ["Our DFT code strained the relaxed crystal, in r²SCAN+D3."], "values": {"bulk_modulus_in_GPa": 213, "shear_modulus_in_GPa": 137, "Young's_modulus_in_GPa": 339}, "structure": {"cell": {"a": 3.981}, "sites": [["K", "1a", 0, 0, 0], ["Ta", "1b", 0.5, 0.5, 0.5], ["O", "3c", 0, 0.5, 0.5]], "relaxed_in": "r²SCAN+D3", "starting_structure": "a measured one from the Crystallography Open Database"}, "notes_on_the_results": {"notes": ["Elastic constants in GPa (atoms relaxed under strains of about 1%): C₁₁ = 473, C₁₂ = 82.8, C₄₄ = 108.", "A polycrystal, by Hill's mean: bulk modulus 213 GPa, shear modulus 137 GPa, Young's modulus 339 GPa, Poisson's ratio 0.23."]}, "run_times": {"this_calculation": ["Our DFT code, r²SCAN+D3 relaxation in a fixed cell for the elastic constants, 2 runs (5 atoms, 250 k-points, 1 step): 3 to 13 s each on 4 vCPUs."]}}